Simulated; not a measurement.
{"formula": "La4MnOS6", "space_group": "P6_3mc", "property": "lattice thermal conductivity", "of": {"temperature_K": 600}, "method": {"name": "the phonons' Boltzmann equation with three-phonon, four-phonon and isotope scattering but none by spins, and wave-like tunnelling between branches, on forces from r²SCAN", "program": "The DFT code, phono3py 4.13 and FourPhonon 1.3, with our own scripts for the force constants", "known_error": "In our tests near 300 K, some in PBEsol, crystals that were too anharmonic for this method or had imaginary modes came out at 0.3 to 4 times the measured value."}, "notes": ["The forces are those of the antiferromagnetic state that was calculated, at 0 K. Heat that the spins carry is left out, and so is their scattering of phonons. That scattering would lower the lattice's part, above all where the spins are disordered. In our test at 300 K, MnF₂, MnO and MnTe, and NiO and Fe₂O₃ with a U, came out at 0.7 to 1.4 times their measured conductivities, but Cr₂O₃ at 3.4 times.", "An element's sites are numbered in the order in which the structure lists them.", "Wavevectors q are in the reciprocal axes of the conventional cell.", "The remaining notes are on the crystal's structure and ground state.", "r²SCAN can choose the wrong magnetic order, or give one to a crystal that really has none."], "caution": "Some of these results are doubtful; see the notes after them.", "values": {"conductivity_W_per_m_K": null}, "structure": {"cell": {"a": 9.517, "c": 6.855}, "sites": [["La", "2b", "1/3", "2/3", 0], ["La", "6c", 0.1975, 0.8025, 0.4672], ["Mn", "2a", 0, 0, 0.2804], ["O", "2b", "1/3", "2/3", 0.3459], ["S", "6c", 0.1231, 0.8769, 0.0679], ["S", "6c", 0.4693, 0.5307, 0.7453]], "relaxed_in": "r²SCAN", "starting_structure": "a measured one from the Crystallography Open Database"}, "ground_state": {"method": "r²SCAN", "program": "dft", "energy_above_hull_meV_per_atom": 15, "magnetic_order": "antiferromagnetic"}, "notes_on_the_results": {"notes": ["The conductivity isn't settled, since at 600 K the calculated widths of its phonons are on average 16.0% of their frequencies, counting none as over 100%, and we trust this perturbation theory only up to 8%. Without four-phonon scattering, whose calculated rates are unsure once they are so high, the mean width would be 9.3%. The fitted force constants give no imaginary phonon.", "The solution itself came to 0.47 W/(m K), as a mean over directions. That and the figures below may be far off, and count as no values. In our tests, crystals that were too anharmonic mostly came out at 0.4 to 0.9 times their measured conductivities, but CuI at 4 times. The force constants were fitted to the forces in 58 randomly displaced supercells, with Born charges found by perturbation theory with PBEsol+U, on the crystal as relaxed in that, with a U of 3.9 eV on Mn.", "By direction, the solution came to 0.45 W/(m K) in the plane of a and b, and 0.49 along c.", "The heat capacity is 1.81 MJ/(m³ K). In displacements as large as classical thermal motion's, the cubic forces are 23% of the harmonic ones. The strongest bonds set that figure, which says little of a loosely held atom. Over all the modes, most of which carry little heat, the phonons' widths are on average 16.0% of their frequencies, and would be 9.3% without four-phonon scattering. Four-phonon collisions make 36% of the scattering of those that carry the heat.", "Half of the heat is carried by phonons below 79 cm⁻¹, and nine tenths below 226, in a spectrum that reaches 398 and whose widest gap runs from 304 to 355. Half is carried by free paths of over 0.51 nm, in modes that hold 3.0% of the heat capacity. Half is carried by phonons that are faster than 1.3 km/s, and half by those that live longer than 0.42 ps. These medians follow whichever modes still carry the heat, so more scattering can raise them.", "By frequency, in steps of 50 cm⁻¹ from zero, the shares of the heat are 40, 17, 21, 8, 6 and 5%, with 3% above 300. By branch, counted from the lowest at each wavevector, the first 6 carry 11, 18, 3, 4, 6 and 1%, and the other 66 together 56%.", "These are the 8 modes with the largest shares of the heat on this mesh of 225 wavevectors, each with its number of equivalent wavevectors, its frequency, speed and lifetime, and their joint share: branch 2 at q = (1/5, 0, 1/9), ×12, 25 cm⁻¹, 2.3 km/s, 3.3 ps, 12.2%; branch 1 at q = (1/5, 0, 0), ×6, 18 cm⁻¹, 2.1 km/s, 4.3 ps, 7.8%; branch 2 at q = (1/5, 0, 0), ×6, 19 cm⁻¹, 1.8 km/s, 2.8 ps, 3.7%; branch 5 at q = (1/5, 0, 1/9), ×12, 43 cm⁻¹, 3.2 km/s, 0.30 ps, 2.1%; branch 5 at q = (1/5, 0, 0), ×6, 40 cm⁻¹, 3.2 km/s, 0.33 ps, 1.4%; branch 1 at q = (1/5, 0, 1/9), ×12, 21 cm⁻¹, 1.3 km/s, 1.1 ps, 1.4%; branch 23 at q = (1/5, 0, 1/3), ×12, 127 cm⁻¹, 2.1 km/s, 0.67 ps, 1.3%; branch 5 at q = (0, 0, 2/9), ×2, 52 cm⁻¹, 4.5 km/s, 0.71 ps, 1.2%. The modes nearest Γ also stand for the longer waves that the mesh misses, so their shares, and those of the lowest frequencies, depend on the mesh. The four-phonon rates are sampled at random, so the lifetime and share of a mode that is scattered mostly that way can be far off.", "It would be 20% higher without four-phonon scattering, the same with one isotope of each element, and 1% higher by relaxation times. Tunnelling between modes gives 79% of it, or 0.37 W/(m K), which is left out of the shares of the heat above. Our own correction for the longest sound waves, which phono3py's mesh samples poorly, gives 2% of the conductivity. In grains of 100 nm, whose walls scatter every phonon, it is 0.46 W/(m K), or 98% as much. Of the heat in those grains, tunnelling aside, half is carried below 80 cm⁻¹ and nine tenths below 228, and the lowest three branches carry 31%. With the bulk crystal's tunnelling, the conductivity within such a grain is 0.45 W/(m K) along a, 0.45 along b and 0.49 along c. Tunnelling isn't calculated again for the mean values without four-phonon scattering, with one isotope of each element and in grains, but is held at 0.37 W/(m K).", "By the fitted force constants, the lowest optical mode at Γ is 32 cm⁻¹, moving the atoms mostly perpendicular to c, with 85% of its kinetic energy on La (81% on La1) and 15% on S (15% on S2); and the lowest mode of the waves that double the cell, at L, is 21 cm⁻¹, moving the atoms mostly perpendicular to c, with 81% of its kinetic energy on La (52% on La1 and 28% on La2) and 16% on S. Under 40 cm⁻¹ the fit can be off by tens of cm⁻¹, and can hide a weak instability.", "At 600 K its phonons are strongly damped. Heat then also shifts their frequencies, which is left out, and can change the value by a third or more.", "A separate calculation of its harmonic spectrum, by frozen waves, found no imaginary mode at its own wavevectors.", "The remaining notes are on the crystal's structure and ground state.", "Without a U, the gap in r²SCAN of a compound with moments on an open d shell can be several times too narrow."]}, "run_times": {"this_property": ["Drawing of randomly displaced supercells: 2 s on 4 vCPUs (AMD EPYC).", "r²SCAN single point, 62 runs (spin-polarised): from 18 s (72 atoms, 2 k-points) to 76 s (120 atoms, 2 k-points) on 16 vCPUs, summing to 39 min.", "PBEsol+U single point (24 atoms, 36 k-points, spin-polarised): 37 s on 4 vCPUs (AMD EPYC).", "PBEsol+U single point (24 atoms, 96 k-points, spin-polarised): 24 s on 16 vCPUs (AMD EPYC).", "PBEsol+U relaxation (24 atoms, 36 k-points, spin-polarised, 7 steps): 31 s on 16 vCPUs (AMD EPYC).", "PBEsol+U single point with band energies, 3 runs (24 atoms, 96 k-points, spin-polarised): from 37 s (bands at 15 k-points) to 74 s (bands at 51 k-points) on 16 vCPUs (AMD EPYC), summing to 2.6 min.", "PBEsol+U DFPT permittivity and Born charges with their ground state (24 atoms, 36 k-points, 6×6×6 k-mesh for the field's response in a reduced basis, spin-polarised): 7.0 min on 32 vCPUs (AMD EPYC).", "phono3py and FourPhonon, phonon Boltzmann transport with three-phonon scattering and randomly sampled four-phonon processes, after a fit of force constants to given forces (24 atoms, 225 three-phonon q-points): 2.4 min on 16 vCPUs (AMD EPYC).", "Together these used 16 vCPU-hours."]}}